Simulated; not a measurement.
{"formula": "ZnMo2O4", "space_group": "Fd-3m", "property": "lattice thermal conductivity", "of": {"temperature_K": 300}, "method": {"name": "the phonons' Boltzmann equation with three-phonon, four-phonon and isotope scattering but none by spins, and wave-like tunnelling between branches, on forces from r²SCAN+U", "program": "The DFT code, phono3py 4.13 and FourPhonon 1.3, with our own scripts for the force constants", "known_error": "In our test of r²SCAN near 300 K on 44 crystals that are bonded in three dimensions, it lay typically 13% above single crystals' measured values and 50% above polycrystals', and one in ten was off by a factor of 2. None of those was a metal or a magnet, or held hydrogen."}, "notes": ["The crystal is taken as perfectly ordered, and any mixing of its elements on one kind of site, as in a solid solution, would usually lower the conductivity, and greatly if their masses differ widely.", "The conductivity is a mean over directions, for the perfect lattice as it is at 0 K, whether or not that survives to this temperature.", "The force constants were fitted to the forces in 22 randomly displaced supercells, with Born charges found by perturbation theory with PBEsol+U, on the crystal as relaxed in that, with a U of 4.38 eV on Mo.", "The strongest bonds set the cubic forces' share, which says little of a loosely held atom.", "The carriers' medians are weighted by the heat that each mode carries, and that of the free path needn't be the product of the other two. These medians follow whichever modes still carry the heat, so more scattering can raise them.", "Branches are counted from the lowest at each wavevector.", "The phonons' mesh has 729 wavevectors, and a listed mode's share of the heat is that of all its equivalent wavevectors together. The modes nearest Γ also stand for the longer waves that the mesh misses, so their shares, and those of the lowest frequencies, depend on the mesh.", "Tunnelling between branches is in the conductivity, and is left out of the shares of the heat and of the medians.", "The grains' walls are taken to scatter every phonon.", "The heat capacity and the diffusivity too are the vibrations' alone.", "Wavevectors q are in the reciprocal axes of the conventional cell.", "The remaining notes are on the crystal's structure and ground state.", "The gap in r²SCAN+U may be too narrow, but a U on Mo or W can also open a gap in a crystal that is really a metal.", "r²SCAN+U can choose the wrong magnetic order, or give one to a crystal that really has none."], "caution": "The crystal's structure or ground state is in some doubt; see the notes after the results.", "structure": {"origin_choice": 2, "cell": {"a": 8.763}, "sites": [["Zn", "8a", 0.125, 0.125, 0.125], ["Mo", "16d", 0.5, 0.5, 0.5], ["O", "32e", 0.2558, 0.2558, 0.2558]], "relaxed_in": "r²SCAN+U (U = 2.7 eV on Mo)", "starting_structure": "a calculated one from the Materials Project"}, "values": {"conductivity_W_per_m_K": 29, "isotopically_pure_conductivity_W_per_m_K": 32, "conductivity_in_100_nm_grains_W_per_m_K": 14, "frequency_below_which_heat_is_carried_in_100_nm_grains_cm-1": {"50%": 100, "90%": 189}, "percent_of_heat_by_the_lowest_three_branches_in_100_nm_grains": 63, "lattice_thermal_diffusivity_mm2_per_s": 11, "isochoric_heat_capacity_MJ_per_m3_K": 2.67, "heat_carriers": {"median_free_path_nm": 130, "median_speed_km_per_s": 3.0, "median_lifetime_ps": 36, "percent_of_heat_capacity_that_carries_half_the_heat": 1.9}, "frequency_below_which_heat_is_carried_cm-1": {"50%": 73, "90%": 164}, "percent_of_heat_by_frequency_cm-1": {"0 to 40": 18, "40 to 60": 21, "60 to 80": 17, "80 to 100": 14, "100 to 120": 9, "120 to 140": 7, "140 to 160": 3, "160 to 180": 5, "180 to 200": 2, "over 200": 4}, "percent_of_heat_by_branch": {"1": 33, "2": 29, "3": 18, "4": 4, "5": 2, "6": 1, "7 to 42": 13}, "modes_that_carry_the_most_heat": [{"branch": 3, "at": "q = (1/9, 1/9, 1/9)", "equivalent_wavevectors": 8, "frequency_cm-1": 42, "speed_km_per_s": 5.8, "lifetime_ps": 73, "percent_of_heat": 4.1}, {"branch": 1, "at": "q = (1/3, 1/9, 1/9)", "equivalent_wavevectors": 24, "frequency_cm-1": 39, "speed_km_per_s": 3.0, "lifetime_ps": 110, "percent_of_heat": 3.5}, {"branch": 2, "at": "q = (1/3, 1/9, 1/9)", "equivalent_wavevectors": 24, "frequency_cm-1": 41, "speed_km_per_s": 3.2, "lifetime_ps": 84, "percent_of_heat": 3.0}, {"branch": 1, "at": "q = (1/9, 1/9, 1/9)", "equivalent_wavevectors": 8, "frequency_cm-1": 20, "speed_km_per_s": 2.7, "lifetime_ps": 230, "percent_of_heat": 2.8}, {"branch": 2, "at": "q = (1/9, 1/9, 1/9)", "equivalent_wavevectors": 8, "frequency_cm-1": 20, "speed_km_per_s": 2.7, "lifetime_ps": 230, "percent_of_heat": 2.8}, {"branch": 3, "at": "q = (1/3, 1/9, 1/9)", "equivalent_wavevectors": 24, "frequency_cm-1": 81, "speed_km_per_s": 5.6, "lifetime_ps": 23, "percent_of_heat": 2.6}, {"branch": 3, "at": "q = (2/9, 0, 0)", "equivalent_wavevectors": 6, "frequency_cm-1": 49, "speed_km_per_s": 5.8, "lifetime_ps": 60, "percent_of_heat": 2.4}, {"branch": 1, "at": "q = (2/9, 0, 0)", "equivalent_wavevectors": 6, "frequency_cm-1": 24, "speed_km_per_s": 3.0, "lifetime_ps": 220, "percent_of_heat": 2.4}], "heat_capacity_weighted_anharmonic_linewidth_percent_of_frequency": 0.57, "cubic_forces_at_classical_thermal_displacements_percent_of_harmonic": 17, "four_phonon_percent_of_heat_carrying_phonons_scattering": 13, "tunnelling_percent_of_conductivity": 1}, "ground_state": {"method": "r²SCAN+U", "program": "dft", "energy_above_hull_meV_per_atom": 0, "magnetic_order": "antiferromagnetic"}, "notes_on_the_results": {"notes": ["The forces are those of the antiferromagnetic state that was calculated, at 0 K. Its spins then have less symmetry than the crystal, so the fit averages the force constants over their domains, and misses the harmonic forces by 12.4%. Heat that the spins carry is left out, and so is their scattering of phonons. That scattering would lower the lattice's part, above all where the spins are disordered. In our test at 300 K, MnF₂, MnO and MnTe, and NiO and Fe₂O₃ with a U, came out at 0.7 to 1.4 times their measured conductivities, but Cr₂O₃ at 3.4 times.", "The conductivity would be 15% higher without four-phonon scattering, and unchanged in the relaxation-time approximation.", "Our own correction for the longest sound waves, which phono3py's mesh samples poorly, gives 9% of the conductivity.", "Tunnelling isn't calculated again for the mean values without four-phonon scattering, with one isotope of each element and in grains, but is held at 0.42 W/(m K).", "By the fitted force constants, the lowest optical mode at Γ is 149 cm⁻¹, with 47% of its kinetic energy on Mo, 41% on Zn and 11% on O; and the lowest mode of the waves that double the cell, at L, is 78 cm⁻¹, moving the atoms mostly across the wavevector, with 69% of its kinetic energy on Mo and 21% on O. But a separate calculation by frozen waves gave 114 cm⁻¹ for the lowest optical mode at Γ. So at least one of the two calculations is off there, and the conductivity may be too.", "A separate calculation of its harmonic spectrum, by frozen waves, found no imaginary mode at its own wavevectors.", "The remaining notes are on the crystal's structure and ground state.", "The crystal's relaxation began in space group R-3m with 14 atoms in the primitive cell, and ended within 0.03 Å of the higher symmetry of space group Fd-3m.", "In its magnetic order, a distortion strains the crystal by up to 0.9% and shifts atoms by up to 0.04 Å, which is averaged out in the structure that is given.", "A U works against bonds between atoms of Mo or W, and favours moments in their place: in our tests with r²SCAN, it removed the pairs of MoO₂'s measured structure, and took the real La₂Mo₂O₇ from 9 to 67 meV per atom above the hull. Here such atoms have moments and lie near enough to bond, so those moments, the structure and any gap may be false, and the crystal may seem more stable than it is."]}, "run_times": {"this_property": ["Drawing of randomly displaced supercells: 2 s on 4 vCPUs (Intel Xeon).", "r²SCAN+U single point, 26 runs (spin-polarised): from 20 s (112 atoms, 2 k-points) to 91 s (140 atoms, 6 k-points) on 16 vCPUs (AMD EPYC), summing to 18 min.", "PBEsol+U single point, 2 runs (28 atoms, spin-polarised): 20 s (36 k-points) and 29 s (108 k-points) on 4 vCPUs (AMD EPYC).", "PBEsol+U relaxation (28 atoms, 36 k-points, spin-polarised, 8 steps): 33 s on 16 vCPUs (AMD EPYC).", "PBEsol+U single point with band energies, 2 runs (28 atoms, 108 k-points, spin-polarised): 20 s (bands at 12 k-points) and 32 s (bands at 42 k-points) on 16 vCPUs (AMD EPYC).", "PBEsol+U DFPT permittivity and Born charges with their ground state (28 atoms, 75 k-points, 144-point k-mesh for the field's response in a reduced basis, spin-polarised): 4.5 min on 16 vCPUs (AMD EPYC).", "phono3py and FourPhonon, phonon Boltzmann transport with three-phonon scattering and randomly sampled four-phonon processes, after a fit of force constants to given forces (14 atoms, 729 three-phonon q-points): 89 s on 16 vCPUs (Intel Xeon).", "Together these used 6.9 vCPU-hours."]}}